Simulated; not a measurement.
{"formula": "CeWO4Br", "space_group": "Pc", "property": "magnetic ground state among collinear orders", "method": {"name": "r²SCAN+U (U = 1 eV on Ce and 3 eV on W)", "program": "dft", "known_error": "On oxides and halides of Ce and uranium we have tested it on only two measured magnets, which are too few to give its error."}, "notes": ["The moments are spins alone, and a site's is that within a sphere whose radius is about 0.4 of its atom's shortest bond.", "A label such as Ce1 counts that element's sites, in the structure's order.", "The values with spin–orbit coupling rest on a further run, with no atom moved and the spins started along c. All the others leave it out. A small change in Ce's spin doesn't show that the coupling matters little.", "The electrons with a U may settle in several states, and this is the lowest that a search found in this cell. The moment on Ce is the spin alone, without the orbital moment, which opposes the spin and is usually larger.", "In our tests on UO₂, CeO₂ and CeF₃, the gap in r²SCAN+U was about 1 to 3 eV too narrow (against the measured gaps in Chen and Kaltsoyannis, J. Phys. Chem. C 126, 11426, 2022; Lukens et al., Chemical Science, 2023; and Itoh et al., Journal of Luminescence, 2009).", "With spin–orbit coupling a gap in r²SCAN+U is usually too narrow, so it needn't be nearer the real one than the gap without."], "caution": "Some of these results are doubtful; see the notes after them.", "structure": {"cell": {"a": 9.887, "b": 5.985, "c": 7.812, "beta": 90.03}, "sites": [["Ce", "2a", 0, 0.0522, 0], ["Ce", "2a", 0.4383, 0.4475, 0.2489], ["W", "2a", 0.5775, 0.0019, 0.0244], ["W", "2a", 0.861, 0.4967, 0.7744], ["O", "2a", 0.4927, 0.2692, 0.5256], ["O", "2a", 0.4954, 0.2641, 0.9683], ["O", "2a", 0.5644, 0.0604, 0.2522], ["O", "2a", 0.6847, 0.5018, 0.2468], ["O", "2a", 0.7538, 0.0076, 0.4979], ["O", "2a", 0.8737, 0.439, 0.0025], ["O", "2a", 0.9438, 0.2309, 0.276], ["O", "2a", 0.9455, 0.2361, 0.7192], ["Br", "2a", 0.1941, 0.4942, 0.9975], ["Br", "2a", 0.2444, 0.0042, 0.2482]], "relaxed_in": "r²SCAN+U (U = 1 eV on Ce and 3 eV on W)", "starting_structure": "a measured one from the Crystallography Open Database"}, "values": {"magnetic_order": "ferromagnetic", "kind_of_order_is_decided_in_this_method": false, "net_moment_μB_per_formula_unit": 1.0, "magnetisation_T": 0.1, "site_moments_μB": {"Ce1": 0.95, "Ce2": 0.95}, "with_spin_orbit": {"sizes_of_spin_moments_μB": {"Ce": 0.94}, "net_spin_moment_μB_per_formula_unit": 0.99}, "without_it_on_the_same_k_points": {"sizes_of_spin_moments_μB": {"Ce": 0.95}, "net_spin_moment_μB_per_formula_unit": 1.0}, "list_of_orders": [{"order": "parallel spins", "energy_meV_per_magnetic_atom": 0}, {"order": "spins opposed in none of the Ce1–Ce1 pairs at 3.96 Å, none of the Ce2–Ce2 pairs at 3.96 Å, none of the Ce1–Ce2 pairs at 5.31 Å and all at 6.34 Å", "energy_meV_per_magnetic_atom": 0.0}, {"order": "spins opposed in none of the Ce1–Ce1 pairs at 3.96 Å, all of the Ce2–Ce2 pairs at 3.96 Å, half of the Ce1–Ce2 pairs at 5.31 Å and half at 6.34 Å", "energy_meV_per_magnetic_atom": 0.1}, {"order": "spins opposed in all of the Ce1–Ce1 pairs at 3.96 Å, none of the Ce2–Ce2 pairs at 3.96 Å, half of the Ce1–Ce2 pairs at 5.31 Å and half at 6.34 Å", "energy_meV_per_magnetic_atom": 0.1}]}, "ground_state": {"method": "r²SCAN+U", "program": "dft", "energy_above_hull_meV_per_atom": 0}, "notes_on_the_results": {"notes": ["By their coarse meshes of k-points, the list's energies can be several meV off.", "The lowest orders that were compared lie within 1 meV per magnetic atom of each other, so in this method the crystal would order only below about 10 K, if at all, unless other pairs of spins couple more strongly.", "The magnetic order is undecided, since the lowest states are too close to rank with confidence. One of them has opposed spins and no net moment, and the values are for another.", "This is the lowest state found from 19 collinear starts. The list's distances and energies, per Ce, are from rougher runs with fewer k-points, on the structure relaxed from parallel spins. The list leaves out further states, from +0.1 up."]}}